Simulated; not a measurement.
{"formula": "CuAgSb", "space_group": "I4/mmm", "property": "electric field gradients and quadrupole couplings", "method": {"name": "r²SCAN", "program": "dft", "known_error": "In our tests on 74 crystals, 83 quadrupole couplings of various elements lay typically 10% from the measured ones, and within 25% four times in five, though small ones can be far off."}, "notes": ["The gradients are for atoms at rest. Vzz is the tensor's principal value of largest size. A coupling is the size of eQVzz/h, for the isotope's tabulated quadrupole moment Q (Stone, IAEA, INDC(NDS)-0833, 2021).", "Spin–orbit coupling is left out, which can move the gradients at and beside Sb. In our tests it moved some heavy elements' by next to nothing, and Bi's in Bi₂Se₃ by over half."], "caution": "Some of these results are doubtful; see the notes after them.", "structure": {"cell": {"a": 4.236, "c": 12.622}, "sites": [["Cu", "4c", 0, 0.5, 0], ["Ag", "4e", 0, 0, 0.1336], ["Sb", "4e", 0, 0, 0.3616]], "relaxed_in": "r²SCAN", "starting_structure": "a calculated one from the Alexandria database"}, "values": {"sites": {"Cu": {"Vzz_1e21_V_per_m2": -1.92, "asymmetry": 0.75, "Vzz_axis": "at right angles to c", "isotope": "63Cu", "quadrupole_coupling_size_MHz": 10.2, "highest_NQR_line_MHz": 5.56}, "Ag": {"Vzz_1e21_V_per_m2": -1.27, "asymmetry": 0.0}, "Sb": {"Vzz_1e21_V_per_m2": -3.91, "asymmetry": 0.0, "isotope": "121Sb", "quadrupole_coupling_size_MHz": 51.4, "highest_NQR_line_MHz": 15.4}}}, "ground_state": {"method": "r²SCAN", "program": "dft", "energy_above_hull_meV_per_atom": 74, "magnetic_order": "none"}, "notes_on_the_results": {"notes": ["By Löwdin's projections, Cu's d orbitals hold 9.77 electrons, and dxy + dx²−y² − (dxz + dyz)/2 − dz² is −0.08, with z along the axis of Vzz. These counts move charge from anions to cations, so they compare only between sites with like neighbours, and to about 0.03 electron. A positive imbalance makes Vzz more positive, but uneven p orbitals, which aren't counted, often outweigh it.", "At Ag and Sb, a coarser mesh of k-points may change the gradient by up to a quarter, or by 0.04 × 10²¹ V/m² where it is small."]}, "run_times": {"this_property": ["r²SCAN single point with electric field gradients (6 atoms, 4,000 k-points): 17 s on 16 vCPUs (Intel Xeon).", "r²SCAN single point with electric field gradients (6 atoms, 1,728 k-points): 18 s on 4 vCPUs (Intel Xeon).", "r²SCAN single point (6 atoms, 800 k-points): 25 s on 4 vCPUs (Intel Xeon).", "Together these used 7.4 vCPU-minutes."]}}